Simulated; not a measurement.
{"formula": "Ni2HfAl", "space_group": "Fm-3m", "property": "relaxed structure and ground state", "method": {"name": "revPBE+D3", "program": "dft", "in_general": "The crystal is relaxed with density functional theory in a plane-wave PAW code, using revPBE+D3, with spin. That is revPBE, a GGA functional, with the D3(BJ) correction for dispersion forces. DFT starts from a learned potential's guess (PET-MAD or PET-OMat) where that lies near the starting structure, and from the starting structure too where the guess goes far. A few collinear magnetic orders are tried wherever a moment survives, and the relaxation keeps the starting symmetry unless such an order lowers it. All this is at 0 K, for perfectly ordered crystals, without zero-point energy, spin–orbit coupling or a Hubbard U."}, "values": {"volume_Å3_per_atom": 13.56, "density_g_per_cm3": 9.88, "formation_energy_eV_per_atom": -0.643, "band_gap_eV": 0.0, "magnetic_order": "none"}, "structure": {"cell": {"a": 6.009}, "sites": [["Ni", "8c", 0.25, 0.25, 0.25], ["Hf", "4a", 0, 0, 0], ["Al", "4b", 0.5, 0.5, 0.5]], "relaxed_in": "revPBE+D3", "starting_structure": "a calculated one from the Materials Project", "before_relaxation": {"space_group": "Fm-3m", "cell": {"a": 6.03}, "sites": [["Ni", "8c", 0.25, 0.25, 0.25], ["Hf", "4a", 0, 0, 0], ["Al", "4b", 0.5, 0.5, 0.5]]}}, "notes_on_the_results": {"notes": ["Relaxed Ni₂HfAl: space group Fm-3m, 4 atoms in the primitive cell, 13.56 Å³ per atom, 9.88 g/cm³", "Neighbours: Ni has 4 Al at 2.60 Å, 4 Hf at 2.60 Å and 6 Ni at 3.00 Å. Hf has 8 Ni at 2.60 Å and 6 Al at 3.00 Å. Al has 8 Ni at 2.60 Å and 6 Hf at 3.00 Å.", "Formation energy: −0.643 eV per atom, from ferromagnetic fcc Ni (space group Fm-3m), hcp Hf (space group P6_3/mmc) and fcc Al (space group Fm-3m).", "Magnetism: no moments. No lower state came from starting with parallel or opposed spins.", "Band gap (revPBE+D3): none, so it is a metal. The density of states at the Fermi level, averaged over about 0.1 eV, is 0.70 per eV per atom."]}, "run_times": {"this_calculation": ["revPBE+D3 single point, 16 runs: from 3 s (4 atoms, 6×6×6 k-mesh, spin-polarised) to 8 s (8 atoms, 432 k-points, spin-polarised, light settings) on 4 vCPUs (AMD EPYC), summing to 75 s.", "revPBE+D3 relaxation, 2 runs (4 atoms): 3 s (9×9×9 k-mesh, 5 steps) and 7 s (16×16×16 k-mesh, 4 steps) on 4 vCPUs (AMD EPYC).", "revPBE+D3 single point with band energies (4 atoms, 9×9×9 k-mesh, bands at 145 k-points): 4 s on 4 vCPUs (AMD EPYC).", "s-dftd3, D3 dispersion energies at several volumes (4 atoms): 2 s on 4 vCPUs (Intel Xeon).", "Together these used 6.1 vCPU-minutes."]}}